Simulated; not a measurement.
{"formula": "MgO", "space_group": "Fm-3m", "property": "sound speeds, the Debye temperature, and rough estimates of the thermal conductivity", "method": {"name": "Christoffel's equation for sound, starting from the crystal as relaxed in r²SCAN+D3", "program": "dft", "run_in": "r²SCAN+D3", "by_quantity": ["Debye temperature, longitudinal speed of sound, transverse speed of sound: r²SCAN+D3, from the elastic constants"], "in_general": "The elastic constants, from strained cells in the ground state's own method, give the speeds and the Debye temperature. Cahill's model gives the conductivity of a glass, and Slack's formula a rough one for the crystal, with no scattering calculated and the anharmonicity guessed from Poisson's ratio. In our test on 51 measured crystals, with r²SCAN's elastic constants, Slack's was typically off by a factor of 2.6, either way. The ground state's own program gives the stresses. Our own scripts fit the elastic constants to them, and apply the published formulas."}, "values": {"longitudinal_sound_speed_of_a_polycrystal_in_km/s": 9.93, "shear_sound_speed_of_a_polycrystal_in_km/s": 6.21, "Debye_mean_of_the_sound_speeds_in_km/s": 6.83, "highest_sound_speed_in_any_direction_in_km/s": 10.26, "lowest_sound_speed_in_any_direction_in_km/s": 5.68, "acoustic_impedance_of_a_polycrystal_in_MRayl": 36.3, "Debye_temperature_from_the_elastic_constants_in_K": 972, "least_lattice_thermal_conductivity_at_300_K_by_Cahill's_model_in_W/(m_K)": 1.75, "lattice_thermal_conductivity_at_300_K_by_Slack's_formula_in_W/(m_K)": 185.9}, "structure": {"cell": {"a": 4.184}, "sites": [["Mg", "4a", 0, 0, 0], ["O", "4b", 0.5, 0.5, 0.5]], "relaxed_in": "r²SCAN+D3", "starting_structure": "a measured one from the Crystallography Open Database"}, "notes_on_the_results": {"notes": ["Sound, from the elastic constants by the DFT code's r²SCAN+D3: in a polycrystal 9.93 km/s lengthwise and 6.21 in shear, from a bulk modulus of 172 GPa, a shear modulus of 141 GPa and a density of 3.66 g/cm³. Its acoustic impedance is 36.3 MRayl.", "The three waves' speeds in km/s are 9.49, 6.60 and 6.60 along a. Over all directions they range from 5.68 to 10.26.", "Debye temperature: 972 K, from a mean speed of 6.83 km/s, which is over the single crystal's directions and weights the slowest waves most.", "Cahill's model gives 1.75 W/(m K) at 300 K for the conductivity that its lattice would have as a glass, which is roughly the least that it could have.", "Slack's formula gives 190 W/(m K) at 300 K, for 2 atoms in the primitive cell and a Grüneisen parameter of 1.21, which is only guessed from Poisson's ratio, 0.18. No scattering of phonons was calculated."]}, "run_times": {"this_calculation": ["r²SCAN+D3 relaxation in a fixed cell for the elastic constants, 2 runs (2 atoms, 10×10×10 k-mesh, 1 step): 2 s each on 4 vCPUs (Intel Xeon)."]}}